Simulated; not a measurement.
{"formula": "SiAs", "space_group": "C2/m", "property": "point defect", "of": {"defect": "P on As's site", "site": ["As", "4i", 0.3342, 0, 0.3282]}, "method": {"name": "r²SCAN+rVV10 supercell at one k-point, searched from several starting structures in PBEsol, corrected for its size, and set against HSE06's band edges", "program": "VASP 6.6.1, with our DFT code for the band edges and the permittivity, and pydefect 0.10.1 for the correction", "known_error": "This sort of defect wasn't checked systematically, but donors' levels deeper than 0.1 eV were 0.4 eV from measured ones on average, and anion vacancies' 0.6 eV; formation energies were 0.5 eV off for Schottky and Frenkel pairs, nearly all in halides, and a like calculation of neutral oxygen vacancies was 0.8 eV off."}, "notes": ["Charges from +2 to −2 were calculated, in a supercell of 48 atoms whose images lie 9.8 Å apart. There, at one mean-value k-point, away from Γ, VASP relaxed 15 defect structures with PBEsol, and then, with r²SCAN+rVV10, the best at each charge that the defect held. A relaxation stops, often at its first step in the second functional, once it is predicted to gain under 4 meV more in the first or 8 meV in the second, and that gain is counted. One that runs out of steps may have up to 50 meV left. The size correction (after Kumagai and Oba) uses a static permittivity of 7.7 to 11.7 by axis. Of three sites it is on the one that is lowest at a charge of 0, by 0.01 and 0.05 eV in PBEsol. Its other charges were started only there, and on another site its levels may differ.", "An electron that might trap itself beside it wasn't sought. Only the nearest neighbours are listed, so longer bonds may be left out.", "The remaining notes are on the crystal's structure and ground state.", "The gap in r²SCAN+rVV10 is typically 20 to 30% too narrow, by our tests."], "values": {"host_band_gap_eV": 1.52, "stable_charges": [0], "transition_levels": [], "formation_energy_with_fermi_level_at_valence_band_top_eV": {"0": -0.01}, "formation_energy_with_fermi_level_in_mid_gap_eV": -0.01, "growth_for_these_energies": {"favours_the_defect": "most", "chemical_potentials_from_elements_at_0_K_eV": {"P": -0.2, "As": -0.09}, "in_equilibrium_with": ["solid SiP from the Materials Project"]}}, "structure": {"cell": {"a": 16.235, "b": 3.67, "c": 9.63, "beta": 107.04}, "sites": [["Si", "4i", 0.0665, 0, 0.0901], ["Si", "4i", 0.2629, 0, 0.7063], ["Si", "4i", 0.368, 0, 0.5853], ["As", "4i", 0.0383, 0, 0.322], ["As", "4i", 0.3342, 0, 0.3282], ["As", "4i", 0.3496, 0, 0.9524]], "relaxed_in": "r²SCAN+rVV10", "starting_structure": "a calculated one from the Open Quantum Materials Database"}, "ground_state": {"method": "r²SCAN+rVV10", "program": "our DFT code", "energy_above_hull_meV_per_atom": 0, "magnetic_order": "none"}, "notes_on_the_results": {"notes": ["Aligned by the mean electrostatic potential, HSE06's valence-band top lies 0.18 eV below r²SCAN+rVV10's, and its conduction-band bottom 0.20 eV above r²SCAN+rVV10's, whose gap is 1.15 eV with the supercell's settings. Unless it is said below, a deep level stays put while those edges move, so its depth changes by that edge's shift.", "The defect is neutral at every Fermi level, with no level in the gap.", "At a charge of 0, it has 3 Si at 2.27 Å, where As had 3 Si at 2.38 Å.", "When neutral it costs about nothing, so it mixes freely with the host."]}, "run_times": {"this_property": ["Our DFT code, r²SCAN single point, 2 runs (12 atoms): 6 s (36 k-points) and 26 s (144 k-points) on 4 vCPUs (Intel Xeon).", "Our DFT code, r²SCAN single point with band energies, 5 runs (12 atoms): from 7 s (36 k-points, bands at 15 k-points) to 22 s (36 k-points, bands at 90 k-points) on 4 vCPUs, summing to 61 s.", "Our DFT code, HSE06 single point with band energies (12 atoms, 60 k-points, bands at 4 k-points): 1.9 min on 16 vCPUs (AMD EPYC).", "Our DFT code, r²SCAN DFPT Γ-point phonons, permittivity and Born charges with their ground state (12 atoms, 96 k-points, further k-points of its own for the field's response): 77 s on 16 vCPUs (AMD EPYC).", "pydefect, finite-size charge corrections, 12 runs: 2 to 3 s each on 4 vCPUs (AMD EPYC), summing to 26 s.", "Its runs, timed or not, include those on the perfect crystal, and any on an element, but not those behind its hull of competing phases."]}}